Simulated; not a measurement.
{"formula": "Sc2Ni3Si", "space_group": "P6_3/mmc", "property": "Bader charges", "method": {"name": "r²SCAN, with Bader's analysis of the density", "program": "our DFT code", "known_error": "In our tests on over 100 crystals, our DFT code's and VASP's mean charges of an element differed by 0.01 e in the median, and by about 0.3 e at most, in perchlorates, where our DFT code's match a calculation with all the electrons."}, "notes": ["A Bader charge is not an oxidation state: in a salt it's usually smaller, and in an alloy it also counts how the atoms share the space.", "Our own script averages the atoms' charges, and gives any maximum of the density on a bond between two like atoms of a non-metal or metalloid to those atoms.", "Electrons between the atoms, as in an electride, count as an atom's unless the density has a maximum there."], "structure": {"cell": {"a": 4.967, "c": 7.649}, "sites": [["Sc", "4f", "1/3", "2/3", 0.0594], ["Ni", "6h", 0.8322, 0.6644, 0.25], ["Si", "2a", 0, 0, 0]], "relaxed_in": "r²SCAN", "starting_structure": "a calculated one from the Materials Cloud three-dimensional crystals database, as copied in the data set Massive Atomic Diversity"}, "values": {"mean_charges_e": {"Sc": 1.52, "Ni": -0.83, "Si": -0.54}, "mean_basin_volumes_Å3": {"Sc": 10.5, "Ni": 14.9, "Si": 15.9}}, "ground_state": {"method": "r²SCAN", "program": "our DFT code", "energy_above_hull_meV_per_atom": 0, "magnetic_order": "none"}, "run_times": {"this_property": ["Our DFT code, r²SCAN single point with Bader charges (12 atoms, 700 k-points): 29 s on 4 vCPUs (AMD EPYC)."]}}